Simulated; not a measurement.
{"formula": "TiMnRhSi", "space_group": "F-43m", "property": "spin–orbit splittings at the band edges", "method": {"name": "r²SCAN with spin–orbit coupling", "program": "dft", "known_error": "In our tests on 11 semiconductors with no atom heavier than tellurium, r²SCAN's split-off energies were typically 5% under the measured ones (in Carrier and Wei, arXiv:cond-mat/0403409), while its gaps are usually too narrow, and its spin splittings have had only one test against measurement (Sakano et al., arXiv:1205.3005)."}, "notes": ["The bands, and so the gap, were made self-consistent with spin–orbit coupling, with no atom moved.", "The remaining notes are on the crystal's structure and ground state.", "In an intermetallic compound, boride, carbide or silicide of a transition metal, the gap in r²SCAN can be too wide as well as too narrow."], "values": {"r²SCAN_gap_without_the_coupling_eV": 0.62, "r²SCAN_gap_with_the_coupling_eV": 0.62, "valence_top_at": "Γ", "conduction_bottom_at": "X", "valence_split_off_energy_eV": 0.008, "valence_spin_splitting_meV": 0, "conduction_spin_splitting_meV": 0, "conduction_spin_splitting_coefficient_α_eV_Å": "under 0.05"}, "structure": {"cell": {"a": 5.856}, "sites": [["Ti", "4a", 0, 0, 0], ["Mn", "4c", 0.25, 0.25, 0.25], ["Rh", "4d", 0.75, 0.75, 0.75], ["Si", "4b", 0.5, 0.5, 0.5]], "relaxed_in": "r²SCAN", "starting_structure": "a calculated one from the Open Quantum Materials Database"}, "ground_state": {"method": "r²SCAN", "program": "dft", "energy_above_hull_meV_per_atom": 65, "magnetic_order": "none"}, "notes_on_the_results": {"notes": ["Without the coupling, the valence edge at Γ is a threefold level. With it, the edge there is fourfold, counting spins, and a twofold level lies 8.5 meV lower, which is the split-off energy.", "Without the coupling, the conduction edge isn't a threefold level that lies clear of the other bands, so it gets no split-off energy.", "Spins at the valence edge: the band's two branches lie within 1 meV of each other. At Γ the level is fourfold, or nearly, so no one linear coefficient describes it.", "Spins at the conduction edge: the band's two branches lie within 1 meV of each other. Near X they have no splitting that is linear in k, or one with a coefficient under 0.05 eV Å."]}, "run_times": {"this_property": ["r²SCAN+SOC single point with band energies (4 atoms, 7×7×7 k-mesh, with a search for the band edges over many further k-points): 7 s on 4 vCPUs (AMD EPYC)."]}}